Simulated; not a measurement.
{"formula": "Hf2Sn", "space_group": "Cmmm", "property": "electric field gradients and quadrupole couplings", "method": {"name": "r²SCAN", "program": "dft", "known_error": "In our tests on 74 crystals, 83 quadrupole couplings of various elements lay typically 10% from the measured ones, and within 25% four times in five, though small ones can be far off."}, "notes": ["The gradients are for atoms at rest. Vzz is the tensor's principal value of largest size. A coupling is the size of eQVzz/h, for the isotope's tabulated quadrupole moment Q (Stone, IAEA, INDC(NDS)-0833, 2021). A site's number counts its element's sites in the structure's order.", "Spin–orbit coupling is left out, which can move the gradients at and beside Hf and Sn. In our tests it moved some heavy elements' by next to nothing, and Bi's in Bi₂Se₃ by over half."], "caution": "Some of these results are doubtful; see the notes after them.", "values": {"sites": {"Hf1": {"Vzz_1e21_V_per_m2": -21.8, "asymmetry": 0.23, "Vzz_axis": "along a", "isotope": "177Hf", "quadrupole_coupling_size_MHz": 1777, "highest_NQR_line_MHz": 379}, "Hf2": {"Vzz_1e21_V_per_m2": 6.37, "asymmetry": 0.15, "Vzz_axis": "along a", "isotope": "177Hf", "quadrupole_coupling_size_MHz": 519, "highest_NQR_line_MHz": 111}, "Hf3": {"Vzz_1e21_V_per_m2": -15.2, "asymmetry": 0.78, "Vzz_axis": "along b", "isotope": "177Hf", "quadrupole_coupling_size_MHz": 1241, "highest_NQR_line_MHz": 249}, "Sn": {"Vzz_1e21_V_per_m2": 5.73, "asymmetry": 0.9}}}, "structure": {"cell": {"a": 4.479, "b": 14.177, "c": 4.065}, "sites": [["Hf", "2a", 0, 0, 0], ["Hf", "2c", 0.5, 0, 0.5], ["Hf", "4i", 0, 0.3279, 0], ["Sn", "4j", 0, 0.1552, 0.5]], "relaxed_in": "r²SCAN", "starting_structure": "a calculated one from the Alexandria database"}, "ground_state": {"method": "r²SCAN", "program": "dft", "energy_above_hull_meV_per_atom": 60, "magnetic_order": "none"}, "notes_on_the_results": {"notes": ["At Sn, a coarser mesh of k-points may change the gradient by up to a quarter, or by 0.04 × 10²¹ V/m² where it is small.", "Where the asymmetry is near 1, Vzz's sign and axis say little.", "The remaining notes are on the crystal's structure and ground state.", "Another structure of this formula, one from Alexandria in space group Pnma, lies 32 meV per atom below the crystal."]}, "run_times": {"this_property": ["r²SCAN single point with electric field gradients, 2 runs (6 atoms): 15 s (1,536 k-points) and 35 s (3,024 k-points) on 16 vCPUs (Intel Xeon)."]}}